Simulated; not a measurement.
{"formula": "ScRuRh2B", "space_group": "P4/mmm", "property": "relaxed structure and formation energy", "method": {"name": "r²SCAN", "program": "dft", "known_error": "On alloys and other crystals with few anions or none in our tests, it missed measured formation enthalpies by 0.05 eV per atom and volumes by 1.5% on average. Its competing phases and elements may have used any of our builds. Put on one zero, their energies agreed within 0.13 meV per atom in nine of ten, but about one magnetic run in fifty ended in another state."}, "notes": ["A learned potential took the relaxation's first steps, and DFT finished it. No distortion of lower symmetry was looked for, except any that an order of spins or orbitals brings, so the crystal may be unstable against one.", "The hull is built from a list of measured and predicted phases of these elements, in the same method. Most of those were relaxed by a learned potential and then loosely by DFT, which in a few left the potential's cell as it was.", "In our tests the cohesive energies of 22 transition metals missed by 0.4 eV per atom on average, and a compound carries its elements' errors in proportion.", "The states at the Fermi level are averaged over about 0.1 eV.", "The formation energy is relative to hcp Sc (ferromagnetic in r²SCAN, unlike the real metal; the moments lower that metal by about 40 meV per Sc atom), hcp Ru, fcc Rh and α-rhombohedral B.", "Our list of phases has no other structure of this formula, so none was compared."], "values": {"formation_energy_eV_per_atom": -0.649, "energy_above_hull_meV_per_atom": 86, "cohesive_energy_eV_per_atom": 6.13, "band_gap_eV": 0.0, "states_at_fermi_level_per_eV_per_atom": 0.45, "unenhanced_sommerfeld_coefficient_mJ_per_K2_per_mol_of_atoms": 1.05, "density_g_per_cm3": 8.8, "volume_Å3_per_atom": 13.69, "magnetic_order": "none", "dimensions_of_bonding": 3, "is_polar": false, "nearest_neighbours_Å": {"Rh–B": 2.04, "Ru–B": 2.06, "Sc–Ru": 2.88}, "neighbours": {"Sc": "4 Ru at 2.88 Å and 8 Rh at 2.90 Å [cuboctahedron]", "Ru": "2 B at 2.06 Å (180° apart), 4 Sc at 2.88 Å and 8 Rh at 2.90 Å", "Rh": "2 B at 2.04 Å (180° apart), 4 Rh at 2.88 Å, 4 Sc at 2.90 Å and 4 Ru at 2.90 Å", "B": "4 Rh at 2.04 Å and 2 Ru at 2.06 Å [BRh₄Ru₂ octahedron]"}, "lowest_mixture_of_other_formulas": [{"formula": "Sc2Rh6B", "space_group": "Fm-3m", "share_of_atoms": 0.6, "formation_energy_eV_per_atom": -0.808, "structure_is_from": "OQMD"}, {"formula": "Sc2Ru5B4", "space_group": "Pbam", "share_of_atoms": 0.367, "formation_energy_eV_per_atom": -0.683, "structure_is_from": "the Materials Project"}, {"formula": "Ru", "share_of_atoms": 0.033}], "energy_above_that_mixture_meV_per_atom": 86}, "structure": {"cell": {"a": 4.071, "c": 4.13}, "sites": [["Sc", "1a", 0, 0, 0], ["Ru", "1c", 0.5, 0.5, 0], ["Rh", "2e", 0, 0.5, 0.5], ["B", "1d", 0.5, 0.5, 0.5]], "relaxed_in": "r²SCAN", "before_relaxation": {"source": "a calculated one from the Alexandria database", "space_group": "P4/mmm", "cell": {"a": 4.106, "c": 4.158}, "sites": [["Sc", "1a", 0, 0, 0], ["Ru", "1c", 0.5, 0.5, 0], ["Rh", "2e", 0, 0.5, 0.5], ["B", "1d", 0.5, 0.5, 0.5]]}}, "notes_on_the_results": {"notes": ["No lower state came from starting with parallel or opposed spins."]}, "run_times": {"relaxation_and_ground_state": ["The learned potential PET-MAD, first guess at the structure, which DFT may not use (5 atoms): 10 s on 4 vCPUs (AMD EPYC).", "r²SCAN single point, 10 runs: from 5 s (5 atoms, 128 k-points, spin-polarised) to 17 s (10 atoms, 216 k-points, spin-polarised, light settings) on 4 vCPUs, summing to 1.8 min.", "r²SCAN relaxation (5 atoms, 588 k-points, 5 steps): 18 s on 4 vCPUs (Intel Xeon).", "r²SCAN single point with band energies (5 atoms, 640 k-points, bands at 283 k-points): 7 s on 4 vCPUs (AMD EPYC).", "Together these used 9.5 vCPU-minutes."]}}